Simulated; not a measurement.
{"formula": "W3Cr", "space_group": "Fm-3m", "property": "plasma frequency and Fermi velocity", "method": {"name": "r²SCAN", "program": "The DFT code and BoltzTraP2 26.3.1", "known_error": "In our tests on 28 metals, its plasma frequencies missed the measured ones by 13% in the median and were mostly too high, most of all in the magnets Fe and FeSn, at 1.7 and 2.6 times the measured."}, "notes": ["BoltzTraP2 interpolated the bands from 752 irreducible k-points. The sums over the Fermi surface are at 300 K, without spin–orbit coupling. The plasma frequency is Drude's, unscreened. All electrons are taken to have one mean free path λ, which isn't calculated. Correlations that make electrons heavier are left out.", "These are the figures of the magnetic order that is given, and can change much with that order.", "The remaining notes are on the crystal's structure and ground state.", "r²SCAN puts the magnetic metals Cr, Fe and Co too low in energy beside many of their compounds, so one that has been made can seem unstable, most of all where that element is among its competing phases."], "caution": "The crystal's structure or ground state is in some doubt; see the notes after the results.", "values": {"plasma_frequency_eV": 5.11, "rms_fermi_velocity_1e5_m_per_s": 6.84, "resistivity_times_mean_free_path_1e-16_ohm_m2": 14.1, "spin_polarisation_of_current_percent": -40}, "structure": {"cell": {"a": 6.199}, "sites": [["W", "4a", 0, 0, 0], ["W", "8c", 0.25, 0.25, 0.25], ["Cr", "4b", 0.5, 0.5, 0.5]], "relaxed_in": "r²SCAN", "starting_structure": "a calculated one from the Alexandria database"}, "ground_state": {"method": "r²SCAN", "program": "dft", "energy_above_hull_meV_per_atom": 123, "magnetic_order": "ferromagnetic"}, "notes_on_the_results": {"notes": ["The mean plasma frequency is 2.81 eV for the majority spin and 4.27 eV for the minority spin, which add in squares. In these sums the two spins have 0.12 and 0.20 states per eV and atom, with root-mean-square velocities of 6.23 and 7.16 × 10⁵ m/s. With one relaxation time, the current's spin polarisation is 40%, in favour of the minority spin.", "The remaining notes are on the crystal's structure and ground state.", "DFT often gives a metal weak moments that the real one lacks, so this one's may not be real."]}, "run_times": {"this_property": ["r²SCAN single point with band energies, 6 runs (4 atoms, 15×15×15 k-mesh, spin-polarised): from 14 s (bands at 120 k-points) to 24 s (bands at 320 k-points) on 4 vCPUs (AMD EPYC), summing to 1.9 min.", "r²SCAN single point with band energies (4 atoms, 15×15×15 k-mesh, bands at 752 k-points, spin-polarised): 11 s on 16 vCPUs (AMD EPYC).", "BoltzTraP2, band interpolation and Boltzmann transport, 4 runs (4 atoms): from 19 s (10 bands, 56 irreducible k-points) to 29 s (12 bands, 752 irreducible k-points) on 4 vCPUs (Intel Xeon), summing to 92 s.", "Together these used 17 vCPU-minutes."]}}